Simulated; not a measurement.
{"formula": "Cs3Ba2UTe6", "space_group": "C2/m", "property": "effective masses", "method": {"name": "r²SCAN+rVV10 without spin–orbit coupling or phonons, as the bare bands' conductivity masses, averaged over each edge's carriers at 300 K", "program": "The DFT code and BoltzTraP2 26.3.1"}, "notes": ["A carrier's mass is the harmonic mean over directions.", "The distance to the next band is the least at one k-point, among the states within 0.1 eV of the edge.", "The moments are held in their order, which a real crystal may have lost at 300 K. Another order, even of nearly the same energy, can halve or double a heavy mass.", "In reality an actinide's 5f bands are much changed by spin–orbit coupling and by correlation, which are left out, so the figures for any edge that is made of them are only a rough guide.", "The remaining notes are on the crystal's structure and ground state.", "A partly filled 5f shell has several states in r²SCAN, and a calculation can end in one that is up to 0.1 eV per atom above the lowest, with another gap and another ranking of the magnetic orders.", "The ground state's moments on uranium are the spins alone, without the orbital moments that spin–orbit coupling brings. The real moments on uranium, and their order, may be quite different, or they may vanish.", "With moments on an open 5f shell, the gap in r²SCAN+rVV10 was typically one to two thirds of HSE06's in our tests, both without spin–orbit coupling, which may narrow them.", "r²SCAN+rVV10 can choose the wrong magnetic order, or give one to a crystal that really has none."], "caution": "Some of these results are doubtful; see the notes after them.", "values": {"electron_mass_mₑ": 4.0, "electron_masses_by_direction_mₑ": {"at 10° from a": 1.7, "at 10° from the normal to the ab plane": 8.5, "along b": 22}, "electron_density_of_states_mass_mₑ": 4.0, "effective_density_of_conduction_states_at_300_K_per_cm3": 2e+20, "distance_to_the_next_conduction_band_of_its_spin_eV": 0.01, "hole_mass_mₑ": 2.3, "hole_masses_by_direction_mₑ": {"at 4° from a": 1.4, "along b": 2.5, "at 4° from the normal to the ab plane": 5.3}, "hole_density_of_states_mass_mₑ": 4.1, "effective_density_of_valence_states_at_300_K_per_cm3": 2.1e+20, "distance_to_the_next_valence_band_of_its_spin_eV": 0.0}, "structure": {"cell": {"a": 8.462, "b": 14.577, "c": 9.179, "beta": 107.77}, "sites": [["Cs", "2a", 0, 0, 0], ["Cs", "4g", 0, 0.3212, 0], ["Ba", "4h", 0, 0.165, 0.5], ["U", "2d", 0, 0.5, 0.5], ["Te", "4i", 0.278, 0, 0.7046], ["Te", "8j", 0.2126, 0.353, 0.6986]], "relaxed_in": "r²SCAN+rVV10", "starting_structure": "a calculated one from the Alexandria database"}, "ground_state": {"method": "r²SCAN+rVV10", "program": "dft", "energy_above_hull_meV_per_atom": 11, "magnetic_order": "antiferromagnetic"}, "notes_on_the_results": {"notes": ["The magnetic cell is twice as large as the crystal's primitive cell. That folds the bands, so the next band can be the same one, brought from another wavevector."], "on_the_method": {"known_error": "We have no test on magnets or on bands as narrow as its electrons', whose masses depend strongly on the functional, and whose real carriers often hop as small polarons."}}, "run_times": {"this_property": ["r²SCAN+rVV10 single point with band energies, 5 runs (24 atoms, 48 k-points, spin-polarised): from 1.9 min (bands at 20 k-points) to 9.3 min (bands at 320 k-points) on 16 vCPUs (Intel Xeon), summing to 30 min.", "BoltzTraP2, band interpolation and Boltzmann transport (24 atoms, 30 bands, 386 irreducible k-points): 4 s on 4 vCPUs (AMD EPYC).", "Together these used 8.1 vCPU-hours."]}}